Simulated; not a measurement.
{"formula": "Rb5LiO2Te", "space_group": "P4/mmm", "property": "point defect", "of": {"defect": "O vacancy"}, "method": {"name": "r²SCAN+rVV10 supercell at one k-point, searched from several starting structures in PBEsol, corrected for its size, and set against HSE06's band edges", "program": "VASP 6.6.1, with our DFT code for the band edges and the permittivity, and pydefect 0.10.1 for the correction", "known_error": "Seven anion vacancies' levels were 0.6 eV from measured ones on average; formation energies were 0.5 eV off for Schottky and Frenkel pairs, nearly all in halides, and a like calculation of neutral oxygen vacancies was 0.8 eV off."}, "notes": ["Charges from +2 to 0 were calculated, in a supercell of 54 atoms whose images lie 12.3 Å apart. There, at one mean-value k-point, away from Γ, VASP relaxed five defect structures with PBEsol, and then, with r²SCAN+rVV10, the best at each charge that the defect held. A relaxation stops, often at its first step in the second functional, once it is predicted to gain under 4 meV more in the first or 8 meV in the second, and that gain is counted. One that runs out of steps may have up to 50 meV left. The size correction (after Kumagai and Oba) uses a static permittivity of 7.4 to 7.7 by axis.", "The remaining notes are on the crystal's structure and ground state.", "Without spin–orbit coupling, a narrow gap in r²SCAN+rVV10 of a compound of Sb, Te, Hg or Tl can be too wide as well as too narrow."], "caution": "Some of these results are doubtful; see the notes after them.", "values": {"host_band_gap_eV": 1.95, "stable_charges": [2, 1, 0], "further_charges_may_be_stable": true, "transition_levels": [{"charges": "+2/+1", "above_valence_band_eV": 0.09, "below_conduction_band_eV": 1.87}, {"charges": "+1/0", "above_valence_band_eV": 1.34, "below_conduction_band_eV": 0.61}], "formation_energy_with_fermi_level_at_valence_band_top_eV": {"+2": -0.71, "+1": -0.62, "0": 0.72}, "formation_energy_with_fermi_level_in_mid_gap_eV": 0.36, "growth_for_these_energies": {"favours_the_defect": "most", "chemical_potentials_from_elements_at_0_K_eV": {"O": -3.32}, "in_equilibrium_with": ["the phases into which the crystal would decompose, in its place", "solid Rb₂O from the Materials Project", "solid Rb₉O₂ from the Materials Project"]}, "opposite_growth": {"chemical_potentials_from_elements_at_0_K_eV": {"O": -2.27}, "in_equilibrium_with": ["the phases into which the crystal would decompose, in its place", "solid Rb₂O from the Materials Project", "solid Rb₆OTe₂ from Alexandria", "solid Rb₆TeO₆ (structure by analogy)"], "adds_to_formation_energy_eV": 1.04}, "unpaired_electrons": {"+2": 0, "+1": 1, "0": 0}, "capture_of_a_carrier": {"charge_before": 0, "captures": "hole", "zero_phonon_line_eV": 1.35, "relaxation_energy_eV": 0.34, "mean_phonon_energy_meV": 27, "huang_rhys_factor": 12.3, "classical_barrier_to_nonradiative_capture_eV": 0.76, "emission_peak_if_radiative_eV": 1.01, "emission_width_at_300_K_eV": 0.32}}, "structure": {"cell": {"a": 5.541, "c": 9.422}, "sites": [["Rb", "1a", 0, 0, 0], ["Rb", "4i", 0, 0.5, 0.2624], ["Li", "1b", 0, 0, 0.5], ["O", "2g", 0, 0, 0.3127], ["Te", "1c", 0.5, 0.5, 0]], "relaxed_in": "r²SCAN+rVV10", "starting_structure": "a calculated one from the Alexandria database"}, "ground_state": {"method": "r²SCAN+rVV10", "program": "our DFT code", "energy_above_hull_meV_per_atom": 41, "magnetic_order": "none"}, "notes_on_the_results": {"notes": ["Aligned by the mean electrostatic potential, HSE06's valence-band top lies 0.60 eV below r²SCAN+rVV10's, and its conduction-band bottom 0.41 eV above r²SCAN+rVV10's, whose gap is 0.94 eV with the supercell's settings. These values leave out spin–orbit coupling, which hardly changes the ground state's gap. Unless it is said below, a deep level stays put while those edges move, so its depth changes by that edge's shift.", "At a charge of +2, its nearest Li (at first 1.77 Å away) moves about 0.2 Å inwards. At a charge of +1, with one unpaired electron and 71% of the atoms' spin on one Li and four Rb, its nearest Li (at first 1.77 Å away) moves about 0.15 Å outwards. At a charge of 0, its nearest Li (at first 1.77 Å away) moves about 0.25 Å outwards.", "These energies put the crystal 41 meV per atom above its competing phases of other formulas, so it is taken as level with them, which narrows the chemical potentials' range or fixes them.", "At a charge of 0 the defect can capture a hole from the valence-band top, which frees 1.35 eV. The atoms then move, by 1.6 amu^½ Å in mass-weighted distance, and give 0.34 eV to phonons, so the emission peaks at 1.01 eV. Of that relaxation, 0.25 eV is the correction for the cell's size, mostly for the ions' polarisation beyond it. The motion and its forces are only those within the cell. By the forces that set off that motion, the phonons' mean energy is 27 meV, and so the Huang–Rhys factor is 12. That makes the band 0.23 eV wide at half its height in the cold, and 0.32 eV at 300 K. The two states' parabolas cross 0.76 eV up, which is the classical barrier to capture without light. Any error in HSE06's gap passes into these energies. Stiff modes rule the phonons' mean energy, so the Huang–Rhys factor is a lower bound. The hole is taken from its band's edge, though by this method it first traps itself in this crystal, by perhaps 0.21 eV, which would lower the zero-phonon line by as much. In our tests in GaN, this method's emission peaks were 0.15 to 0.9 eV too low.", "No run was made at a negative charge, since the search stops where PBEsol shows no level of the defect's own for more electrons, so such a state isn't ruled out. That near the valence-band top, and at so high a charge, (+2/+1) may not lie in the gap at all, given the error of the correction for the cell's size.", "O₂ is taken as no richer than at 1000 K and 1 bar, and all else is at 0 K. With the Fermi level less than 0.62 eV above the valence-band top its energy is below zero, so it would form until it had pushed the Fermi level back.", "The level (+2/+1) lies inside r²SCAN's own valence band, and would leave the gap if it moved with that edge to HSE06's. By this method, the last hole at a charge of +2 is bound hardly more deeply, if at all, than one that traps itself in the perfect crystal, which gains perhaps 0.21 eV with its self-interaction avoided. So it may belong or pass to the host, and that charge may not be stable."]}, "run_times": {"this_property": ["Our DFT code, r²SCAN single point, 2 runs (9 atoms): 4 s (36 k-points) and 12 s (128 k-points) on 4 vCPUs.", "Our DFT code, r²SCAN single point with band energies, 3 runs (9 atoms): from 4 s (36 k-points, bands at 13 k-points) to 14 s (64 k-points, bands at 4 k-points) on 4 vCPUs, summing to 32 s.", "Our DFT code, HSE06 single point with band energies (9 atoms, 75 k-points, bands at 1 k-point): 70 s on 16 vCPUs (Intel Xeon).", "Our DFT code, r²SCAN DFPT Γ-point phonons, permittivity and Born charges with their ground state (9 atoms, 72 k-points, further k-points of its own for the field's response): 58 s on 16 vCPUs (AMD EPYC).", "pydefect, finite-size charge corrections, 8 runs: 2 to 3 s each on 4 vCPUs, summing to 21 s.", "Its runs, timed or not, include those on the perfect crystal, and any on an element, but not those behind its hull of competing phases."]}}